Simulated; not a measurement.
{"title": "Selective deposition: MoCl₅ [molybdenum pentachloride] on a layer of the inhibitor SiMe₃(NMe₂) [(dimethylamino)trimethylsilane] on bare Co(0001)", "layer": {"each_molecule_binds_by": "SiMe₃(NMe₂) → SiC₅H₁₄N* + ½ H₂", "molecules_in_the_full_cell": 3, "molecules_per_nm2": 2.0, "note": "The layer is taken as given here, whether or not it would form and last at a process's temperature."}, "notation": "A star marks what is bound to the surface, and an inhibitor's group is written as its formula in square brackets.", "series": [{"series": "Selective deposition: MoCl₅ [molybdenum pentachloride] on a layer of SiMe₃(NMe₂) [(dimethylamino)trimethylsilane] on each surface", "what_changes": "the surface"}, {"series": "Selective deposition: each precursor on a layer of SiMe₃(NMe₂) [(dimethylamino)trimethylsilane] on bare Co(0001)", "what_changes": "the precursor"}, {"series": "Selective deposition: MoCl₅ [molybdenum pentachloride] on a layer of each inhibitor on bare Co(0001)", "what_changes": "the inhibitor"}], "method": {"slab": "The slab was cut from the bulk crystal, with 4 atomic layers. The lowest 2 are held at the bulk's places. Its pattern was then repeated in a wider cell. Learned potentials proposed the layer's packing. For this record DFT relaxed all but the 56 held atoms of the slab's 175 (Co₁₁₂Si₃C₁₅H₄₂N₃), in a periodic cell of 13.03 by 13.03 Å at 120° (1.47 nm²) that is 25 Å high. Those atoms and that height are the full layer's.", "dft": "Plane-wave PAW DFT, with a cutoff of 510 eV (around which the plane waves fade out), a 2×2 mesh of k-points shifted from Γ by 0.5 and 0.5 of a step, Gaussian smearing of 0.2 eV and a dipole correction. Each gas is one molecule in a box, at the same cutoff. Structures were converged on r²SCAN+rVV10's own forces, to 0.05 eV/Å, or at worst 0.1, unless a doubt says otherwise, by our optimiser, in which a learned potential only chooses the next point. Each energy is then a single point with a search for lower electronic states, magnetic ones included. That search keeps the slab's magnetic order. The values in optB88-vdW and rev-vdW-DF2 are such single points on r²SCAN+rVV10's structures, and not those methods' own minima or saddles.", "search": "The structures were proposed by the potential PET-OMat (PET-OMat-S 1.0, learned from PBE with spin), with D3(BJ) added. For binding, the whole precursor was dropped on the layer from up to 32 starts, and the lowest were briefly annealed with the layer. A reaction's own start counts as bound too, unless the potential's way in to it has a hump that would hinder it. A lower start behind such a hump is noted, or listed as a reaction if it binds by over 1.8 eV. Each search's energies count from the lowest, in DFT, of a few forms of the layer alone, among them any lower one that it had itself made. These reactions were searched, unless a note says otherwise: the sort that is fastest on the clean face and up to two others, at the roomiest places that the layer leaves, and the likeliest of a few sorts of attack on the inhibitor. For each, the precursor was lowered into the layer from up to 32 starts, held with its bonds half made, and annealed. The lowest structures were climbed to saddles, or scanned along those bonds. Where the top was low, the precursor was also drawn back out by stages, to look for a higher point on its way in. DFT then converged the best path's top and its products, but didn't follow the path between them. A saddle has a negative curvature in DFT along the reacting bonds, and may have soft unstable motions besides. Where none was reached, the top is a structure that springs held, without the springs' energy, which can lie above or below the true saddle. Where the way in has a top too, the values are for the one whose free energy at 500 K is estimated to be higher, and each rate takes whichever is higher by its own method and temperature. A second learned potential also annealed some of the best structures, and its structure is used where DFT found that clearly lower. A lower pose or path, or another reaction altogether, may exist.", "warnings": "The optimiser's points go through the program's interface for dynamics, which can warn of a trajectory's energy whenever the search jumps to an unrelated structure. A real change of electronic state at a given structure shows against its single point, and is then listed as a doubt.", "states": "All of these are r²SCAN+rVV10's, unless a key names another method. An atom's number is its place in the cell, and a bonded neighbour is any atom within about 1.3 times the sum of the covalent radii, which at a saddle can be a mere contact. Energies count from the surface before the step, with any arriving gas far away. Atoms' moments are Hirshfeld's. The dipole is the whole cell's, and is positive where its positive end is on top. The room above a site is the mean distance to the inhibitors' nearest heavy atom from points 1.5, 3 and 4.5 Å above it, each counted up to 6 Å. Positions are those of the precursor and the atoms that hold it, with the vacuum along +z.", "rates": "Rates are by transition-state theory, from each named method's energies on r²SCAN+rVV10's structures, with a value for each temperature. The spread is the range of the methods' logarithms. rev-vdW-DF2 and optB88-vdW are close kin, so their agreement shows little. Gases are ideal, with their translation, rigid rotation, symmetry number and spin. Vibrations from the clean face are r²SCAN+rVV10's harmonic ones for the same sort of state without the inhibitor, so they leave out any entropy that crowding takes. Estimated vibrations come from a rule of ours, which turns a gas's rigid motions into soft vibrations and is fitted to calculated ones, so their prefactors are only typical ones. On 919 calculated states, most of them outside that fit, it misses the free energy's thermal part by 12% on average (about 13-fold in a rate at 280 °C), and by far more with bulky ligands, so it's shifted to match a like calculated state where there is one. Every site is taken to cover 0.2 nm², to match the calculated one, to ignore its neighbours and to trap each molecule that strikes it while it's empty. Desorption follows from that by detailed balance. “At once” marks a constant over kT/h, about 10¹³ s⁻¹, where this theory fails and no spread is given. A reaction's rate is how fast an unreacted site is converted for good, if that were its only reaction. A product can fall back until its by-product leaves, or until a further step uses it up, which is assumed to take a second. Only the time that a site spends unreacted is counted, so a rate can exceed that step's. The rate includes the wait for a molecule, so it can't exceed the collisions, and methods that all reach that limit may still differ on the barrier. Tunnelling, other conformers and a weakly bound molecule's free gliding are left out, so the spread isn't the whole error. These are single steps on an ideal face, and not rates of growth."}, "known_errors": ["This method's transition states missed our check against measurements: r²SCAN+rVV10 put 18 of 19, mostly of small molecules on silicon and metals, lower against the gas than experiments do, and was off by 0.38 eV on average (76% of their mean size, or 3.7 decades in a rate at 250 °C), and rev-vdW-DF2 by 0.30 eV (59%). A second check judged r²SCAN+rVV10's mean errors by pass marks that we fixed beforehand. Its measurements are mostly of small molecules, and its desorptions mostly of weakly bound ones, near 200 K. The 55 free-energy barriers to desorption from metals were 22% off, mostly too high, which passes, but is no better than guessing one value for all (rev-vdW-DF2 was 30% off, mostly too low, and misses). Without Au and Ag r²SCAN+rVV10's error is 32%, which would miss. The 31 on bare oxides and graphite were 18% off, which passes (rev-vdW-DF2 was 29% off, and misses). The 20 prefactors of desorption were 1.5 decades off, mostly too high, which only just passes, but is no better than guessing one value for all. The 16 free-energy barriers to a first reaction on metals were 26% off, mostly too low, which misses (rev-vdW-DF2 was 26% off, mostly too low, and misses). The 14 free-energy barriers to a layer's decomposition on metals were 51% off, mostly too high, which misses, and is no better than guessing one value for all (rev-vdW-DF2 was 50% off, and misses). The worst was four times too high, in a perfect layer that left its fragments no free site, and 3 more layers gave no value. The 10 chances that a precursor reacts at a collision were 4.2 decades off, too high in 8, which misses, and is no better than guessing one value for all (rev-vdW-DF2 was 4.0 decades off, too high in 8, and misses). About half of those references are our estimates from the dose that saturates a face, whereas the calculation is for its best site. The 12 chances that H₂ or CH₄ reacts at a collision with a metal were 1.6 decades off, too high in 12, which passes (rev-vdW-DF2 was 1.0 decades off, too high in 10, and passes). The 43 full layers' densities were 27% off, which misses. On metals the outcome was right for 42 of 43 molecules that react on heating, and 18 of 27 that leave whole, which misses. Another 5 of its slowest cases hadn't ended. No rate was checked for a precursor of Mo, Ru or Hf, on a native oxide, or for any precursor on a layer.", "The layer is one packing in a small periodic cell, on an ideal slab, and a missing molecule repeats in every cell. A real layer has a range of gaps, and boundaries and dirt, and can spread aside to make room. A co-reactant can also change it, as by hydrolysing a silane's remaining ligands. So these numbers don't say whether a real film grows. No barrier in a layer has been checked against a measurement.", "Forty cases on layers were searched again, from another seed and with twice the effort. In r²SCAN+rVV10, 76 bound states moved by 0.06 eV on average (5% of the binding), and three were lower by 0.2 to 0.9 eV. 126 reactions' tops moved by 0.15 eV (13% of their mean distance from the gas's level): 12 were lower by 0.2 to 1.3 eV, and 14 higher by 0.2 to 1.0. So the fastest rate at 250 °C moved over a hundredfold on 17 of 75 faces. Both searches share their potentials and their rules for sites, and can miss the same path.", "Outside the rates, energies are electronic ones, extrapolated to no smearing, with no zero-point, thermal or entropy terms and no spin–orbit coupling. They hold for this slab and coverage, and the slab's size wasn't varied for this case.", "These are calculated steps on ideal slabs, and no forecast of whether or where a film grows, even where the methods agree. A rule that we built on such steps called 22 of 50 published cases of selective deposition rightly (44%), where always saying “no selectivity” gets 25."], "on_the_full_layer": {"the_layer_alone": {"room_above_the_roomiest_site_Å": 3.3, "moments_muB": {"cell": 200.51}, "work_function_eV": 2.92, "cell's_moment_by_method_muB": {"r²SCAN+rVV10": 200.5, "rev-vdW-DF2": 184.6, "optB88-vdW": 183.8}, "dipole_e_Å": 1.82}, "binding": {"doubts": ["Some of these results are doubtful; see the notes after them."], "value": {"quantity": "adsorption energy of the whole precursor, which is negative where it binds", "eV": {"r²SCAN+rVV10": -4.65, "optB88-vdW": -4.08, "rev-vdW-DF2": -3.99}, "agreement": "The slab's 3 methods with dispersion agree on the sign, and span 0.66 eV, or 14% of r²SCAN+rVV10's value."}, "held_by": "bonding of its Mo to the face's Co and bonding of its Cl to the face's Co", "shortest_distances_Å": {"its Cl to the face's Co": 2.36, "its Mo to the face's Co": 2.37}, "height_of_its_Mo_above_the_undisturbed_layer's_highest_heavy_atom_Å": -3.1, "bader_charge_of_the_bound_molecule_e": -1.7, "notes_on_the_results": {"doubts": ["The search moved inhibitors by up to 2.5 Å across the face, and the energies include that. No barrier to those moves was calculated, so the layer may block more than this shows."]}}, "reactions": [{"sort": "scission of its Mo–Cl bond", "equation": "MoCl₅ → MoCl₄* + Cl*", "outcome": "DFT converged a saddle.", "doubts": ["Some of these results are doubtful; see the notes after them."], "values": [{"quantity": "energy of the saddle, from the layer and the gas apart", "eV": {"r²SCAN+rVV10": -4.29, "optB88-vdW": -3.83, "rev-vdW-DF2": -3.69}, "agreement": "The slab's 3 methods with dispersion agree on the sign, and span 0.60 eV, or 14% of r²SCAN+rVV10's value."}, {"quantity": "barrier, from the bound precursor to the saddle", "eV": {"r²SCAN+rVV10": 0.36, "optB88-vdW": 0.25, "rev-vdW-DF2": 0.3}, "agreement": "The slab's 3 methods with dispersion span 0.11 eV, or 31% of r²SCAN+rVV10's value."}, {"quantity": "reaction energy with all the products on the surface, from the layer and the gas apart", "eV": {"r²SCAN+rVV10": -4.31, "optB88-vdW": -3.85, "rev-vdW-DF2": -3.72}, "agreement": "The slab's 3 methods with dispersion agree on the sign, and span 0.59 eV, or 14% of r²SCAN+rVV10's value."}], "states": [{"state": "the reaction's top", "energy_eV": -4.29, "lengths_Å": {"Mo176–Cl177": 3.41, "Mo176–Co108": 2.79, "Cl177–Co111": 2.31}, "height_of_its_Mo_above_the_undisturbed_layer's_highest_heavy_atom_Å": -3.1, "bonded_neighbours_Å": {"Co108": "Cl177 2.37, 9 Co at 2.41 to 2.54, Mo176 2.79", "Co111": "Cl177 2.31, 9 Co at 2.38 to 2.54", "Mo176": "Cl179 2.39, Cl178 2.43, Cl180 2.48, Cl181 2.53, Co109 2.41, Co104 2.68, Co108 2.79", "Cl177": "Co111 2.31, Co107 2.37, Co108 2.37"}, "bader_charges_e": {"Co108": 0.09, "Co111": 0.12, "Mo176": 1.24, "Cl177": -0.59}, "moments_muB": {"cell": 202.97, "Co108": 1.77, "Co111": 1.78, "Mo176": 1.47, "Cl177": 0.08}, "work_function_eV": 3.61, "dipole_e_Å": 1.26}, {"state": "the products on the surface", "energy_eV": -4.31, "lengths_Å": {"Mo176–Cl177": 3.78, "Mo176–Co108": 3.01, "Cl177–Co111": 2.29}, "height_of_its_Mo_above_the_undisturbed_layer's_highest_heavy_atom_Å": -3.2, "bonded_neighbours_Å": {"Co108": "Cl177 2.38, 9 Co at 2.40 to 2.54, Mo176 3.01", "Co111": "Cl177 2.29, 9 Co at 2.38 to 2.54", "Mo176": "Co109 2.34, Co104 2.73, Co108 3.01, Co105 3.06, Cl179 2.37, Cl178 2.40, Cl180 2.49, Cl181 2.52", "Cl177": "Co111 2.29, Co107 2.35, Co108 2.38"}, "bader_charges_e": {"Co108": 0.12, "Co111": 0.12, "Mo176": 1.24, "Cl177": -0.59}, "moments_muB": {"cell": 202.93, "Co108": 1.8, "Co111": 1.77, "Mo176": 1.35, "Cl177": 0.09}, "work_function_eV": 3.53, "dipole_e_Å": 1.33}], "positions_Å": {"the reaction's top": "Co85 8.85 8.32 12.04; Co86 10.27 4.35 12.08; Co104 6.05 5.11 12.06; Co107 7.46 1.06 12.01; Co108 7.89 3.55 12.07; Co109 8.39 5.92 11.83; Co111 9.82 1.90 11.99; Mo176 7.75 5.45 14.11; Cl177 8.48 2.12 13.86; Cl178 7.95 7.86 14.28; Cl179 7.58 4.41 16.25; Cl180 10.21 5.26 14.33; Cl181 5.23 5.62 14.21"}, "notes_on_the_results": {"doubts": ["Its saddle wasn't followed down to the reactants and the products.", "The search moved inhibitors by up to 2.5 Å across the face, and the energies include that. No barrier to those moves was calculated, so the layer may block more than this shows."]}}], "not_searched": ["No further reaction was searched, since in the learned potential the precursor reacts freely with the face itself."], "note_on_the_rates": "The bound precursor hardly leaves at these temperatures, so its metal is taken up however slowly it then reacts.", "rates": {"celsius": [250, 400, 550], "gas_pressure_Pa": 10, "log10_collisions_with_a_site_per_second": [4.1, 4.1, 4.0], "the_whole_molecule": {"vibrations": "estimated", "entropy_of_adsorption_J_per_mol_K_at_400_C_and_1_bar": -193, "desorption": {"log10_prefactor_per_second_at_400_C": 17.9, "arrhenius_activation_energy_eV_at_400_C": {"r²SCAN+rVV10": 4.51, "rev-vdW-DF2": 3.85, "optB88-vdW": 3.94}, "log10_rate_constant_per_second": {"r²SCAN+rVV10": [-25.6, -15.9, -9.7], "rev-vdW-DF2": [-19.2, -10.9, -5.7], "optB88-vdW": [-20.1, -11.6, -6.2], "spread": [6.4, 5.0, 4.0]}}, "log10_share_of_sites_taken_if_it_did_not_react": {"r²SCAN+rVV10": [0.0, 0.0, 0.0], "rev-vdW-DF2": [0.0, 0.0, 0.0], "optB88-vdW": [0.0, 0.0, 0.0], "spread": [0.0, 0.0, 0.0]}}, "reactions": [{"equation": "MoCl₅ → MoCl₄* + Cl*", "note": "By r²SCAN+rVV10 at 250 °C its product mostly falls back, so its rate rests on the assumed further step, and would be higher if that is quicker.", "vibrations": "from the clean face and estimated", "over_its_transition_state_from_the_bound_molecule": {"log10_prefactor_per_second_at_400_C": 13.2, "arrhenius_activation_energy_eV_at_400_C": {"r²SCAN+rVV10": 0.42, "rev-vdW-DF2": 0.36, "optB88-vdW": 0.31}, "log10_rate_constant_per_second": {"r²SCAN+rVV10": [9.2, 10.1, 10.7], "rev-vdW-DF2": [9.8, 10.5, 11.0], "optB88-vdW": [10.3, 10.9, 11.3], "spread": [1.1, 0.8, 0.6]}}, "log10_reverse_rate_constant_per_second": {"r²SCAN+rVV10": [12.5, 12.7, 12.8], "rev-vdW-DF2": [12.4, 12.5, 12.7], "optB88-vdW": [12.4, 12.6, 12.7], "spread": [0.1, 0.2, 0.1]}, "log10_rate_of_first_reaching_its_product_per_site_per_second": {"r²SCAN+rVV10": [4.1, 4.1, 4.0], "rev-vdW-DF2": [4.1, 4.1, 4.0], "optB88-vdW": [4.1, 4.1, 4.0], "spread": [0.0, 0.0, 0.0]}, "log10_rate_per_site_per_second": {"r²SCAN+rVV10": [-3.3, -2.6, -2.1], "rev-vdW-DF2": [-2.6, -2.0, -1.6], "optB88-vdW": [-2.2, -1.7, -1.4], "spread": [1.1, 0.9, 0.7]}}]}}, "on_the_layer_with_one_molecule_missing": {"the_layer_alone": {"room_above_the_roomiest_site_Å": 4.7, "moments_muB": {"cell": 200.28}, "work_function_eV": 3.32, "cell's_moment_by_method_muB": {"r²SCAN+rVV10": 200.3, "rev-vdW-DF2": 185.0, "optB88-vdW": 184.2}, "dipole_e_Å": 1.49}, "binding": {"value": {"quantity": "adsorption energy of the whole precursor, which is negative where it binds", "eV": {"r²SCAN+rVV10": -5.25, "optB88-vdW": -4.67, "rev-vdW-DF2": -4.61}, "agreement": "The slab's 3 methods with dispersion agree on the sign, and span 0.64 eV, or 12% of r²SCAN+rVV10's value."}, "held_by": "bonding of its Mo to the face's Co and bonding of its Cl to the face's Co", "shortest_distances_Å": {"its Cl to the face's Co": 2.35, "its Mo to the face's Co": 2.4}, "height_of_its_Mo_above_the_undisturbed_layer's_highest_heavy_atom_Å": -3.1, "bader_charge_of_the_bound_molecule_e": -1.61}, "reactions": [{"sort": "scission of its Mo–Cl bond", "equation": "MoCl₅ → MoCl₄* + Cl*", "outcome": "DFT converged a saddle, which in the learned potential leads from the whole precursor to the products. On the way in between the inhibitors, the potential found no hump that lay above both its own top of the reaction and a level 1.1 eV under the gas.", "values": [{"quantity": "energy of the saddle, from the layer and the gas apart", "eV": {"r²SCAN+rVV10": -5.2, "optB88-vdW": -4.52, "rev-vdW-DF2": -4.46}, "agreement": "The slab's 3 methods with dispersion agree on the sign, and span 0.74 eV, or 14% of r²SCAN+rVV10's value."}, {"quantity": "barrier, from the bound precursor to the saddle", "eV": {"r²SCAN+rVV10": 0.05, "optB88-vdW": 0.15, "rev-vdW-DF2": 0.15}, "agreement": "The slab's 3 methods with dispersion span 0.10 eV, about a value near zero."}, {"quantity": "reaction energy with all the products on the surface, from the layer and the gas apart", "eV": {"r²SCAN+rVV10": -5.23, "optB88-vdW": -4.51, "rev-vdW-DF2": -4.45}, "agreement": "The slab's 3 methods with dispersion agree on the sign, and span 0.78 eV, or 15% of r²SCAN+rVV10's value."}], "states": [{"state": "the reaction's top", "energy_eV": -5.2, "lengths_Å": {"Mo155–Cl156": 3.04, "Cl156–Co108": 2.4}, "height_of_its_Mo_above_the_undisturbed_layer's_highest_heavy_atom_Å": -3.1, "bonded_neighbours_Å": {"Co108": "Cl156 2.40, 9 Co at 2.41 to 2.50", "Mo155": "Co86 2.35, Co89 2.82, Co90 2.82, Cl159 2.37, Cl160 2.38, Cl157 2.44, Cl158 2.58", "Cl156": "Co111 2.34, Co108 2.40, Co107 2.50"}, "bader_charges_e": {"Co108": 0.13, "Mo155": 1.35, "Cl156": -0.6}, "moments_muB": {"cell": 202.55, "Co108": 1.82, "Mo155": 1.31, "Cl156": 0.08}, "work_function_eV": 4.07, "dipole_e_Å": 0.88}, {"state": "the products on the surface", "energy_eV": -5.23, "lengths_Å": {"Mo155–Cl156": 3.52, "Cl156–Co108": 2.41}, "height_of_its_Mo_above_the_undisturbed_layer's_highest_heavy_atom_Å": -3.0, "bonded_neighbours_Å": {"Co108": "9 Co at 2.40 to 2.52, Cl156 2.41", "Mo155": "Co86 2.32, Co90 2.76, Co89 2.93, Co87 3.10, Cl159 2.35, Cl160 2.38, Cl157 2.44, Cl158 2.59", "Cl156": "Co107 2.32, Co111 2.35, Co108 2.41"}, "bader_charges_e": {"Co108": 0.14, "Mo155": 1.32, "Cl156": -0.59}, "moments_muB": {"cell": 202.51, "Co108": 1.84, "Mo155": 1.24, "Cl156": 0.09}, "work_function_eV": 3.95, "dipole_e_Å": 0.98}], "positions_Å": {"the reaction's top": "Co86 10.24 4.29 11.86; Co87 10.70 6.72 12.04; Co89 12.12 2.67 12.09; Co90 12.59 5.14 12.09; Co107 7.46 1.07 12.03; Co108 7.92 3.53 12.03; Co109 8.39 5.88 12.05; Co111 9.81 1.88 12.00; Mo155 10.87 4.18 14.12; Cl156 8.55 2.23 13.95; Cl157 12.26 2.19 14.41; Cl158 9.49 6.37 14.09; Cl159 10.06 4.05 16.34; Cl160 12.82 5.53 14.43"}}], "not_searched": ["No further reaction was searched, since in the learned potential the precursor reacts freely with the face itself."], "note_on_the_rates": "The bound precursor hardly leaves at these temperatures, so its metal is taken up however slowly it then reacts.", "rates": {"celsius": [250, 400, 550], "gas_pressure_Pa": 10, "log10_collisions_with_a_site_per_second": [4.1, 4.1, 4.0], "the_whole_molecule": {"vibrations": "estimated", "entropy_of_adsorption_J_per_mol_K_at_400_C_and_1_bar": -193, "desorption": {"log10_prefactor_per_second_at_400_C": 17.9, "arrhenius_activation_energy_eV_at_400_C": {"r²SCAN+rVV10": 5.11, "rev-vdW-DF2": 4.47, "optB88-vdW": 4.53}, "log10_rate_constant_per_second": {"r²SCAN+rVV10": [-31.4, -20.4, -13.4], "rev-vdW-DF2": [-25.2, -15.5, -9.5], "optB88-vdW": [-25.8, -16.0, -9.9], "spread": [6.2, 4.9, 3.9]}}, "log10_share_of_sites_taken_if_it_did_not_react": {"r²SCAN+rVV10": [0.0, 0.0, 0.0], "rev-vdW-DF2": [0.0, 0.0, 0.0], "optB88-vdW": [0.0, 0.0, 0.0], "spread": [0.0, 0.0, 0.0]}}, "reactions": [{"equation": "MoCl₅ → MoCl₄* + Cl*", "note": "By r²SCAN+rVV10 at 250 °C its product mostly falls back, so its rate rests on the assumed further step, and would be higher if that is quicker, as when its parts move apart on the metal or one of them desorbs.", "vibrations": "from the clean face and estimated", "over_its_transition_state_from_the_bound_molecule": {"log10_prefactor_per_second_at_400_C": 13.2, "arrhenius_activation_energy_eV_at_400_C": {"r²SCAN+rVV10": 0.11, "rev-vdW-DF2": 0.21, "optB88-vdW": 0.21}, "log10_rate_constant_per_second": {"r²SCAN+rVV10": [12.2, 12.4, 12.6], "rev-vdW-DF2": [11.2, 11.7, 11.9], "optB88-vdW": [11.2, 11.7, 11.9], "spread": [1.0, 0.7, 0.7]}}, "log10_reverse_rate_constant_per_second": {"r²SCAN+rVV10": [12.4, 12.6, 12.7], "rev-vdW-DF2": [12.8, 12.9, 12.9], "optB88-vdW": [12.8, 12.9, 13.0], "spread": [0.4, 0.3, 0.3]}, "log10_rate_of_first_reaching_its_product_per_site_per_second": {"r²SCAN+rVV10": [4.1, 4.1, 4.0], "rev-vdW-DF2": [4.1, 4.1, 4.0], "optB88-vdW": [4.1, 4.1, 4.0], "spread": [0.0, 0.0, 0.0]}, "log10_rate_per_site_per_second": {"r²SCAN+rVV10": [-0.2, -0.2, -0.1], "rev-vdW-DF2": [-1.6, -1.2, -1.0], "optB88-vdW": [-1.6, -1.3, -1.0], "spread": [1.4, 1.1, 0.9]}}]}}, "run_times": ["annealing of the layer with the learned potential PET-OMat and D3(BJ), 2 runs (154 to 175 atoms): 372 to 406 s each on 16 vCPUs (AMD EPYC).", "search for the precursor's poses on the layer with the learned potential PET-OMat and D3(BJ), 2 runs (160 to 181 atoms): 664 to 917 s each on 16 vCPUs (AMD EPYC).", "search for the precursor's reaction in the layer with the learned potential PET-OMat and D3(BJ), 2 runs (160 to 181 atoms): 1,861 to 2,905 s each on 16 vCPUs (AMD EPYC).", "r²SCAN+rVV10 relaxation of a molecule in the DFT code, with the learned potential PET-MAD choosing the steps (6 atoms): 102 s on 8 vCPUs (AMD EPYC).", "r²SCAN+rVV10 single point of a molecule in the DFT code, with a search for lower electronic states (6 atoms): 49 s on 8 vCPUs (AMD EPYC).", "r²SCAN+rVV10 relaxation, with the learned potential PET-OMat choosing the steps, 9 runs (154 to 181 atoms): 757 to 2,061 s each on 32 vCPUs (AMD EPYC, Intel Xeon).", "anneals by molecular dynamics, and relaxations with a learned potential, and not DFT, 4 runs (160 to 181 atoms): 142 to 326 s each on one shared H100.", "r²SCAN+rVV10 single point, with a search for lower electronic states, 8 runs (154 to 181 atoms): 468 to 1,451 s each on 32 vCPUs (AMD EPYC, Intel Xeon).", "r²SCAN+rVV10 search for a saddle in the DFT code, with the learned potential PET-OMat choosing the steps, 3 runs (160 to 181 atoms): 2,861 to 5,152 s each on 32 vCPUs (Intel Xeon).", "rev-vdW-DF2 single point, with a search for lower electronic states, 8 runs (154 to 181 atoms): 301 to 1,425 s each on 32 vCPUs (AMD EPYC, Intel Xeon).", "optB88-vdW single point, with a search for lower electronic states, 8 runs (154 to 181 atoms): 252 to 767 s each on 32 vCPUs (AMD EPYC, Intel Xeon).", "rev-vdW-DF2 single point of a molecule in the DFT code, with a search for lower electronic states (6 atoms): 35 s on 8 vCPUs (AMD EPYC).", "optB88-vdW single point of a molecule in the DFT code, with a search for lower electronic states (6 atoms): 52 s on 8 vCPUs (AMD EPYC)."]}